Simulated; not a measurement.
{"formula": "Tl2In3GaI6", "space_group": "C2/m", "property": "orbital make-up of the electronic states", "method": {"name": "r²SCAN+rVV10, with Löwdin's projections of the states", "program": "our DFT code", "known_error": "In our tests on 61 crystals, our DFT code and VASP agreed within 0.05 eV on a centre and 1 point on a share nine times in ten, but another choice of orbitals often changes a share by 10 to 60% of itself, and typically moves a centre by 0.1 eV, or by 0.3 for an early metal's d and 0.7 for a metal's p."}, "notes": ["Our DFT code projects the states on free atoms' orbitals, made orthogonal by Löwdin's method, and our own script averages over energy, so counts and shares are approximate.", "A shell's centre is the mean energy of the middle 80% of its filled states, over all its element's atoms, and its marks are the means around their 10% and 90% points. Its count includes its share of the bonds, so a formally empty shell has one too.", "Energies are from the valence-band top, and states are counted down to −17 eV. A shell may have gaps between its marks, so its centre is a mean and needn't be a level. Weight in a distant band can pull a mark far out, and the centre too.", "The shares of the highest filled and the lowest empty state are means over any states that are degenerate with them. Those within 0.3 eV can differ, since a flatter band nearby can outweigh that state.", "The rest of the states lies in shells that aren't named, such as most elements' outer s, or in no orbital, as between the atoms.", "These states are calculated without spin–orbit coupling, which would split I 5p, In 5p and Tl 6p.", "The remaining notes are on the crystal's structure and ground state.", "Without spin–orbit coupling, the gap in r²SCAN+rVV10 of a halide of Tl or Pb is typically about 10% too narrow.", "With spin–orbit coupling a gap in r²SCAN+rVV10 is usually too narrow, so it needn't be nearer the real one than the gap without."], "values": {"filled_shells": {"Tl 6s": {"electrons_per_atom": 2.0, "centre_eV": -4.87, "lower_mark_eV": -5.8, "upper_mark_eV": -1.4}, "Tl 6p": {"electrons_per_atom": 1.0, "centre_eV": null, "lower_mark_eV": null, "upper_mark_eV": -1.2}, "In 5s": {"electrons_per_atom": 1.9, "centre_eV": -3.17, "lower_mark_eV": -5.0, "upper_mark_eV": -0.6}, "In 5p": {"electrons_per_atom": 1.0, "centre_eV": null, "lower_mark_eV": null, "upper_mark_eV": -1.7}, "Ga 4s": {"electrons_per_atom": 2.0, "centre_eV": -4.07, "lower_mark_eV": -5.5, "upper_mark_eV": -0.9}, "Ga 4p": {"electrons_per_atom": 1.0, "centre_eV": null, "lower_mark_eV": null, "upper_mark_eV": -1.4}, "I 5p": {"electrons_per_atom": 5.2, "centre_eV": -2.57, "lower_mark_eV": -4.6, "upper_mark_eV": -1.1}}, "shares_within_0.3_eV_of_the_valence_band_top_percent": {"I 5p": 52, "In 5s": 28, "Ga 4s": 8, "Tl 6s": 6, "Tl 6p": 2, "In 5p": 2, "Ga 4p": 1, "the rest": 1}, "shares_within_0.3_eV_of_the_conduction_band_bottom_percent": {"In 5p": 41, "Tl 6p": 24, "Ga 4p": 15, "I 5p": 3, "In 5s": 1, "the rest": 16}, "shares_of_the_highest_filled_state_percent": {"I 5p": 55, "In 5s": 28, "Tl 6s": 8, "Ga 4s": 8, "the rest": 1}, "shares_of_the_lowest_empty_state_percent": {"In 5p": 42, "Tl 6p": 27, "Ga 4p": 12, "the rest": 18}}, "structure": {"cell": {"a": 21.099, "b": 4.831, "c": 9.704, "beta": 103.31}, "sites": [["Tl", "4i", 0.3359, 0, 0.1643], ["In", "2a", 0, 0, 0], ["In", "4i", 0.3305, 0, 0.6585], ["Ga", "2c", 0, 0, 0.5], ["I", "4i", 0.1586, 0, 0.5824], ["I", "4i", 0.1662, 0, 0.0912], ["I", "4i", 0.4958, 0, 0.7369]], "relaxed_in": "r²SCAN+rVV10", "starting_structure": "a calculated one from the Alexandria database"}, "ground_state": {"method": "r²SCAN+rVV10", "program": "our DFT code", "energy_above_hull_meV_per_atom": 71, "magnetic_order": "none"}, "notes_on_the_results": {"notes": ["Part of Tl 6p lies far down, among the s bands, which pull its lower mark down to −12.8 eV, and can pull its centre too, which comes out at −4.18 eV, so neither is given as a value.", "Part of In 5p lies far down, among the s bands, which pull its lower mark down to −12.8 eV, and can pull its centre too, which comes out at −4.07 eV, so neither is given as a value.", "Part of Ga 4p lies far down, among the s bands, which pull its lower mark down to −12.7 eV, and can pull its centre too, which comes out at −3.94 eV, so neither is given as a value."]}, "run_times": {"this_property": ["Our DFT code, r²SCAN+rVV10 single point with density of states (12 atoms, 108 k-points, 864-point k-mesh for the density of states): 2.1 min on 16 vCPUs (Intel Xeon)."]}}